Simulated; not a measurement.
{"formula": "Tl2PbCl2F2", "space_group": "I4/mmm", "property": "relaxed structure and formation energy", "method": {"name": "r²SCAN+rVV10", "program": "dft"}, "notes": ["A learned potential took the relaxation's first steps, and DFT finished it. No distortion of lower symmetry was looked for, except any that an order of spins or orbitals brings, so the crystal may be unstable against one.", "The values with spin–orbit coupling rest on a further run, with no atom moved. All the others leave it out. In our tests on four compounds of Pb, formation energies lay 0.12 eV per atom below measured enthalpies on average without the coupling, and 0.03 below with it.", "The hull is built from a list of measured and predicted phases of these elements, in the same method. Most of those were relaxed by a learned potential and then loosely by DFT, which in a few left the potential's cell as it was.", "Without spin–orbit coupling, which lowers free atoms of Tl, Pb, Bi and Po, the cohesive energy is too high.", "The formation energy is relative to hcp Tl, fcc Pb, Cl₂ molecules and F₂ molecules.", "Our list of phases has no other structure of this formula, so none was compared.", "Without spin–orbit coupling, the gap in r²SCAN+rVV10 of a halide of Tl or Pb is typically about 10% too narrow.", "With spin–orbit coupling a gap in r²SCAN+rVV10 is usually too narrow, so it needn't be nearer the real one than the gap without."], "values": {"formation_energy_eV_per_atom": -1.719, "energy_above_hull_meV_per_atom": 85, "cohesive_energy_eV_per_atom": 3.46, "band_gap_eV": 2.85, "gap_is_direct": false, "least_direct_gap_eV": 3.05, "density_g_per_cm3": 6.68, "volume_Å3_per_atom": 25.75, "magnetic_order": "none", "formation_energy_with_spin_orbit_eV_per_atom": -1.616, "band_gap_with_spin_orbit_eV": 2.51, "least_direct_gap_with_spin_orbit_eV": 2.52, "dimensions_of_bonding": 3, "is_polar": false, "nearest_neighbours_Å": {"Pb–F": 2.36, "Pb–Cl": 2.9, "Tl–Cl": 3.0}, "neighbours": {"Tl": "5 Cl (1 at 3.00 and 4 at 3.41 Å)", "Pb": "4 F at 2.36 Å and 2 Cl at 2.90 Å [PbF₄Cl₂ octahedron]", "Cl": "1 Pb at 2.90 Å and 5 Tl (1 at 3.00 and 4 at 3.41 Å)", "F": "2 Pb at 2.36 Å (180° apart)"}, "shortest_distances_of_other_pairs_Å": {"Tl–F": 3.22, "Tl–Pb": 3.99}, "lowest_mixture_of_other_formulas": [{"formula": "TlCl", "space_group": "Pm-3m", "share_of_atoms": 0.571, "formation_energy_eV_per_atom": -1.214, "structure_is_from": "the Materials Project"}, {"formula": "PbF2", "space_group": "Pnma", "share_of_atoms": 0.429, "formation_energy_eV_per_atom": -2.591, "structure_is_from": "the Materials Project"}], "energy_above_that_mixture_meV_per_atom": 85}, "structure": {"cell": {"a": 4.72, "c": 16.18}, "sites": [["Tl", "4e", 0, 0, 0.3648], ["Pb", "2a", 0, 0, 0], ["Cl", "4e", 0, 0, 0.1792], ["F", "4c", 0, 0.5, 0]], "relaxed_in": "r²SCAN+rVV10", "before_relaxation": {"source": "a calculated one from the Alexandria database", "space_group": "I4/mmm", "cell": {"a": 4.815, "c": 16.88}, "sites": [["Tl", "4e", 0, 0, 0.3578], ["Pb", "2a", 0, 0, 0], ["Cl", "4e", 0, 0, 0.1753], ["F", "4c", 0, 0.5, 0]]}}, "notes_on_the_results": {"notes": ["Through its 5 Cl, Tl shares edges with 8 Tl, and corners with 4 Tl (Tl–Cl–Tl 156°) and 5 Pb. Through its 2 Cl and 4 F, Pb shares corners with 10 Tl and 4 Pb (Pb–F–Pb 180°).", "The strongest bonds, judged by their lengths, form a three-dimensional network, which would be layers without the Tl–Cl bonds of 3.41 Å or more.", "No moments survive from a start with parallel spins.", "The band gap is indirect, from the zone-boundary point k = (0.5, 0.5, 0) to a point near k = (0.45, 0, 0.45). The least direct gap lies at the zone-boundary point k = (0.5, 0.5, 0). Here k is in the reciprocal axes of the conventional cell."], "on_the_method": {"known_error": "On compounds with a large volume per atom in our tests, it missed measured formation enthalpies by 0.06 eV per atom and volumes by 1.7% on average. Its competing phases and elements may have used any of our builds. Put on one zero, their energies agreed within 0.13 meV per atom in nine of ten, but about one magnetic run in fifty ended in another state."}}, "run_times": {"relaxation_and_ground_state": ["The learned potential PET-MAD, first guess at the structure, which DFT may not use (7 atoms): 12 s on 4 vCPUs (AMD EPYC).", "r²SCAN+rVV10 single point, 2 runs (7 atoms): 7 s (36 k-points) and 14 s (75 k-points, spin-polarised) on 4 vCPUs (Intel Xeon).", "r²SCAN+rVV10 relaxation (7 atoms, 75 k-points, 6 steps): 17 s on 4 vCPUs (Intel Xeon).", "r²SCAN+rVV10 relaxation (7 atoms, 243 k-points, 3 steps): 9 s on 16 vCPUs (Intel Xeon).", "r²SCAN+rVV10 single point with band energies, 3 runs (7 atoms, 75 k-points): from 7 s (bands at 10 k-points) to 12 s (bands at 9 k-points) on 4 vCPUs (Intel Xeon), summing to 29 s.", "r²SCAN+rVV10+SOC single point with band energies (7 atoms, 36 k-points, bands at 10 k-points): 15 s on 4 vCPUs (Intel Xeon).", "r²SCAN+rVV10+SOC single point with band energies (7 atoms, 36 k-points, with a search for the band edges over many further k-points): 3 s on 16 vCPUs (AMD EPYC).", "Together these used 9.5 vCPU-minutes."]}}